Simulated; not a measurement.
{"material": "SrZr₀.₇₅Ti₀.₂₅O₃/PbHfO₃ on SrZr₀.₇₅Ti₀.₂₅O₃(001)", "family": "junctions of perovskite oxides", "design": {"substrate": "SrZr0.75Ti0.25O3", "face": "001", "first": "SrZr0.75Ti0.25O3", "second": "PbHfO3"}, "junction": "SrZr₀.₇₅Ti₀.₂₅O₃/PbHfO₃ on SrZr₀.₇₅Ti₀.₂₅O₃(001)", "structure": "perovskite", "substrate": "SrZr₀.₇₅Ti₀.₂₅O₃", "face": "(001)", "method": {"program": "dft", "version": "0.2.0 for most permittivities and relaxations of superlattices", "settings": "PAW at 520 eV. Each layer is relaxed in r²SCAN as a strained bulk crystal. Its band edges are those of a dielectric-dependent hybrid, which is PBE0 with its share of exact exchange set once to the inverse of the layer's electronic permittivity in r²SCAN. r²SCAN adds the shifts from a finer k-mesh and from spin–orbit coupling. The potentials at the atoms of an r²SCAN superlattice line up the two layers, whose middles are held while the interfaces relax, and the barriers are the mean of its two interfaces'."}, "check_against_measurements": {"summary": "The barrier for holes was compared with five measured junctions (Schafranek et al., 2011; Treske et al., 2015; Baniecki et al., 2017; Kim et al., 2019; Hoffmann et al., 2026), which are too few for a verdict. Two of the five are photoemission values that their authors think 0.3 and 0.4 eV too small, and two more junctions were left out since laboratories disagree. Its mean error was 0.58 eV in a value, more than the measured values' mean size of 0.34 eV, and 0.43 eV in a change between two junctions, which beats predicting no change (0.73 eV) only through one of the five. Two barriers calculated as 1.1 eV were measured as 0.16 and 0.30 eV, and one calculated as −0.54 eV as 0.15 eV. HSE06, which hadn't been chosen beforehand, did better on the same five, with 0.37 eV in a value and 0.16 eV in a change. The barrier for electrons did worse than predicting no change, with a mean error of 1.2 eV on six junctions, whose values were derived from valence offsets and gaps, or from tunnelling fits that their authors call underestimates (Kim et al., 2017 and 2019; Cho et al., 2021). Alloys and the gaps are unchecked.", "properties": {"barrier for holes": {"bar": "missed, with too few cases, an error in a change of 0.43 eV, against a bar of 0.35 and 0.73 for predicting no change, and an error in a value of 0.58 eV, against a bar of 0.17", "least_change_taken_as_resolved": "0.75 eV"}}, "failed": {"barrier for electrons": "an error in a change of 0.83 eV, against a bar of 0.13 and 0.27 for predicting no change"}}, "warnings": "An alloy is one small ordered cell, the interfaces are undoped, and the atoms don't vibrate. Whether a layer could be grown, or would relax its strain, separate or take another structure, is untested. Each bulk layer keeps a centre of inversion, so a ferroelectric is calculated unpolarised. The superlattice's free planes can polarise. In five junctions with a titanate, barring their moves in the plane changed the r²SCAN line-up by up to 0.05 eV. Relaxed in the DFT code's r²SCAN, eleven alloys' lattice constants lay from 0.1% below to 0.8% above the interpolated ones, so an alloy's strains can be out by that much. Two B cations in equal amounts are in rock-salt order, whose gap may be far from a random alloy's. The layers share an AO plane at one interface and a BO₂ plane at the other, and the barriers are the mean of the two. Those planes leave no charge even where the cations' valences differ, so any electron gas is left out.", "definitions": "The barrier for electrons is the second layer's conduction edge less the first's, and that for holes is the first's valence edge less the second's. Of the four methods, the last is the result, and the only one that the check against measurements speaks of. The substrate only sets the lattice in the plane. Strain is positive under tension, against a lattice that in an alloy is interpolated linearly between calculated ones.", "barriers_from_the_first_layer_into_the_second_eV": {"r²SCAN": {"electrons": 0.639, "holes": -0.607}, "HSE06": {"electrons": 0.374, "holes": -0.895}, "dielectric-dependent hybrid": {"electrons": 0.257, "holes": -1.095}, "that hybrid with spin–orbit coupling": {"electrons": -0.122, "holes": -1.088}}, "calculated_alignment": "straddling (type I)", "layers": [{"material": "SrZr₀.₇₅Ti₀.₂₅O₃", "is_an_ordered_model_of_an_alloy": true, "strains_along_the_cell_vectors_in_the_plane_percent": [0.0, 0.0], "principal_strains_in_the_plane_percent": [0.0, 0.0], "strain_along_the_growth_percent": 0.22, "mean_bonds_A": {"Zr–O": 2.091, "Ti–O": 1.988}, "mean_B_O_B_angles_degrees": {"in the plane": 159.2, "across the plane": 160.1}, "electronic_permittivity_r2scan": 4.54, "share_of_exact_exchange": 0.22, "orbitals_of_the_edges_r2scan": {"valence": {"O 2p": 0.988}, "conduction": {"O 2p": 0.02, "Zr 4d": 0.267, "Ti 3d": 0.71}}, "gap_eV": {"r²SCAN": 3.121, "HSE06": 4.24, "dielectric-dependent hybrid": 4.709, "that hybrid with spin–orbit coupling": 4.709}, "structure_before_relaxing_A": {"symbols": ["O", "O", "O", "O", "O", "O", "O", "O", "O", "O", "O", "O", "Zr", "Zr", "Zr", "Ti", "Sr", "Sr", "Sr", "Sr"], "cell": [[5.74, 0.0, 0.0], [0.0, 5.74, 0.0], [0.0, 0.0, 8.118]], "positions": [[1.2915, 1.5785, -0.20294], [4.1615, 1.2915, 0.20294], [1.5785, 4.4485, -0.20294], [4.4485, 4.1615, 0.20294], [0.287015, 0.0, 2.0295], [2.582985, 2.87, 2.0295], [1.2915, 1.5785, 4.26194], [4.1615, 1.2915, 3.85606], [1.5785, 4.4485, 4.26194], [4.4485, 4.1615, 3.85606], [-0.287015, 0.0, 6.0885], [3.157015, 2.87, 6.0885], [0.0, 0.0, 0.0], [2.87, 2.87, 0.0], [0.0, 0.0, 4.059], [2.87, 2.87, 4.059], [2.87, 0.0, 2.0295], [0.0, 2.87, 2.0295], [2.87, 0.0, 6.0885], [0.0, 2.87, 6.0885]]}, "structure_after_relaxing_A": {"symbols": ["O", "O", "O", "O", "O", "O", "O", "O", "O", "O", "O", "O", "Zr", "Zr", "Zr", "Ti", "Sr", "Sr", "Sr", "Sr"], "cell": [[5.74, 0.0, 0.0], [0.0, 5.74, 0.0], [0.004928, -0.007831, 8.13582]], "positions": [[1.168527, 1.702457, 7.86265], [4.029451, 1.162647, 0.252846], [1.715476, 4.569523, 7.882974], [4.576401, 4.029713, 0.273171], [0.368692, 0.081164, 2.043304], [2.538796, 2.919662, 2.109169], [1.389198, 1.566877, 4.318654], [4.17148, 1.378962, 3.830915], [1.573448, 4.353207, 4.304905], [4.35573, 4.165292, 3.817166], [5.376236, -0.088995, 6.092516], [3.206132, 2.812507, 6.026651], [-0.0, 0.0, 0.0], [2.87, 2.87, 0.0], [0.002464, -0.003915, 4.06791], [2.872464, 2.866085, 4.06791], [2.885727, -0.129159, 2.097821], [-0.011558, 2.75619, 2.10105], [2.8592, 0.121328, 6.038], [0.016486, 2.975979, 6.034771]]}}, {"material": "PbHfO₃", "is_an_ordered_model_of_an_alloy": false, "strains_along_the_cell_vectors_in_the_plane_percent": [-1.27, -1.27], "principal_strains_in_the_plane_percent": [-1.27, -1.27], "strain_along_the_growth_percent": 1.09, "mean_bonds_A": {"Hf–O": 2.082}, "mean_B_O_B_angles_degrees": {"in the plane": 157.3, "across the plane": 161.5}, "electronic_permittivity_r2scan": 5.78, "share_of_exact_exchange": 0.173, "orbitals_of_the_edges_r2scan": {"valence": {"O 2p": 0.758, "Pb 6s": 0.233}, "conduction": {"O 2s": 0.152, "O 2p": 0.085, "Hf 5s": 0.01, "Hf 6s": 0.007, "Hf 5d": 0.049, "Pb 6p": 0.696}}, "gap_eV": {"r²SCAN": 3.153, "HSE06": 3.719, "dielectric-dependent hybrid": 3.871, "that hybrid with spin–orbit coupling": 3.499}, "structure_before_relaxing_A": {"symbols": ["O", "O", "O", "O", "O", "O", "O", "O", "O", "O", "O", "O", "Hf", "Hf", "Hf", "Hf", "Pb", "Pb", "Pb", "Pb"], "cell": [[5.74, 0.0, 0.0], [0.0, 5.74, 0.0], [0.0, 0.0, 8.285436]], "positions": [[1.2915, 1.5785, -0.207142], [4.1615, 1.2915, 0.207142], [1.5785, 4.4485, -0.207142], [4.4485, 4.1615, 0.207142], [0.286992, 0.0, 2.071359], [2.583008, 2.87, 2.071359], [1.2915, 1.5785, 4.34986], [4.1615, 1.2915, 3.935576], [1.5785, 4.4485, 4.34986], [4.4485, 4.1615, 3.935576], [-0.286992, 0.0, 6.214077], [3.156992, 2.87, 6.214077], [0.0, 0.0, 0.0], [2.87, 2.87, 0.0], [0.0, 0.0, 4.142718], [2.87, 2.87, 4.142718], [2.87, 0.0, 2.071359], [0.0, 2.87, 2.071359], [2.87, 0.0, 6.214077], [0.0, 2.87, 6.214077]]}, "structure_after_relaxing_A": {"symbols": ["O", "O", "O", "O", "O", "O", "O", "O", "O", "O", "O", "O", "Hf", "Hf", "Hf", "Hf", "Pb", "Pb", "Pb", "Pb"], "cell": [[5.74, 0.0, 0.0], [0.0, 5.74, 0.0], [0.0, 0.0, 8.311225]], "positions": [[1.202187, 1.666495, 8.070304], [4.072187, 1.203505, 0.240921], [1.667813, 4.536495, 8.070304], [4.537813, 4.073505, 0.240921], [0.33587, 0.04097, 2.077806], [2.53413, 2.91097, 2.077806], [1.202187, 1.666495, 4.396533], [4.072187, 1.203505, 3.914692], [1.667813, 4.536495, 4.396533], [4.537813, 4.073505, 3.914692], [5.40413, -0.04097, 6.233419], [3.20587, 2.82903, 6.233419], [0.0, -0.0, 0.0], [2.87, 2.87, 0.0], [0.0, -0.0, 4.155612], [2.87, 2.87, 4.155612], [2.87049, -0.082531, 2.077806], [-0.00049, 2.787469, 2.077806], [2.86951, 0.082531, 6.233419], [0.00049, 2.952531, 6.233419]]}}], "superlattice": {"thicknesses_A": {"PbHfO₃": 22.9, "SrZr₀.₇₅Ti₀.₂₅O₃": 26.4}, "atoms_held": [1, 3, 6, 8, 11, 14, 17, 20, 23, 26, 29, 31, 34, 36, 39, 42, 45, 48, 51, 53, 56, 59, 63, 66, 70, 73, 76, 79, 82, 85, 89, 92, 95, 98, 102, 105, 108, 111, 115, 118], "structure_before_relaxing_A": {"symbols": ["O", "O", "O", "O", "O", "O", "O", "O", "O", "O", "O", "O", "O", "O", "O", "O", "O", "O", "O", "O", "O", "O", "O", "O", "O", "O", "O", "O", "O", "O", "O", "O", "O", "Hf", "Hf", "Hf", "Hf", "Hf", "Hf", "Hf", "Hf", "Hf", "Hf", "Hf", "Pb", "Pb", "Pb", "Pb", "Pb", "Pb", "Pb", "Pb", "Pb", "Pb", "Pb", "O", "O", "O", "O", "O", "O", "O", "O", "O", "O", "O", "O", "O", "O", "O", "O", "O", "O", "O", "O", "O", "O", "O", "O", "O", "O", "O", "O", "O", "O", "O", "O", "O", "O", "O", "O", "O", "O", "O", "Zr", "Zr", "Zr", "Zr", "Zr", "Zr", "Zr", "Zr", "Zr", "Zr", "Ti", "Ti", "Ti", "Sr", "Sr", "Sr", "Sr", "Sr", "Sr", "Sr", "Sr", "Sr", "Sr", "Sr", "Sr", "Sr"], "cell": [[5.74, 0.0, 0.0], [0.0, 5.74, 0.0], [0.016016, -0.025451, 49.297284]], "positions": [[1.218203, 1.641044, 49.056363], [1.202187, 1.666495, 8.070304], [1.202187, 1.666495, 16.381529], [4.072187, 1.203505, 8.552146], [4.072187, 1.203505, 16.863371], [1.683829, 4.511044, 49.056363], [1.667813, 4.536495, 8.070304], [1.667813, 4.536495, 16.381529], [4.537813, 4.073505, 8.552146], [4.537813, 4.073505, 16.863371], [0.33587, 0.04097, 2.077806], [0.33587, 0.04097, 10.389031], [0.33587, 0.04097, 18.700256], [2.53413, 2.91097, 2.077806], [2.53413, 2.91097, 10.389031], [2.53413, 2.91097, 18.700256], [1.202187, 1.666495, 4.396533], [1.202187, 1.666495, 12.707758], [1.202187, 1.666495, 21.018983], [4.072187, 1.203505, 3.914692], [4.072187, 1.203505, 12.225917], [4.072187, 1.203505, 20.537142], [1.667813, 4.536495, 4.396533], [1.667813, 4.536495, 12.707758], [1.667813, 4.536495, 21.018983], [4.537813, 4.073505, 3.914692], [4.537813, 4.073505, 12.225917], [4.537813, 4.073505, 20.537142], [5.40413, 5.69903, 6.233419], [5.40413, 5.69903, 14.544644], [3.20587, 2.82903, 6.233419], [3.20587, 2.82903, 14.544644], [3.20587, 2.82903, 22.855869], [0.0, 0.0, 0.0], [5.74, 0.0, 8.311225], [5.74, 0.0, 16.62245], [2.87, 2.87, 8.311225], [2.87, 2.87, 16.62245], [5.74, 0.0, 4.155612], [5.74, 0.0, 12.466837], [5.74, 0.0, 20.778062], [2.87, 2.87, 4.155612], [2.87, 2.87, 12.466837], [2.87, 2.87, 20.778062], [2.87049, 5.657469, 2.077806], [2.87049, 5.657469, 10.389031], [2.87049, 5.657469, 18.700256], [5.73951, 2.787469, 2.077806], [5.73951, 2.787469, 10.389031], [5.73951, 2.787469, 18.700256], [2.86951, 0.082531, 6.233419], [2.86951, 0.082531, 14.544644], [5.74049, 2.952531, 6.233419], [5.74049, 2.952531, 14.544644], [5.74049, 2.952531, 22.855869], [1.164831, 1.70833, 24.616654], [1.169759, 1.700499, 32.752474], [1.174687, 1.692668, 40.888294], [4.030683, 1.160689, 25.14267], [4.035611, 1.152858, 33.27849], [4.040539, 1.145027, 41.41431], [4.029451, 1.162647, 0.252846], [1.71178, 4.575396, 24.636978], [1.716708, 4.567565, 32.772798], [1.721636, 4.559734, 40.908618], [4.577633, 4.027755, 25.162995], [4.582561, 4.019924, 33.298815], [4.587489, 4.012093, 41.434635], [4.576401, 4.029713, 0.273171], [0.369924, 0.079206, 26.933128], [0.374852, 0.071375, 35.068948], [0.37978, 0.063544, 43.204768], [2.540028, 2.917704, 26.998993], [2.544956, 2.909873, 35.134813], [2.549884, 2.902042, 43.270633], [1.39043, 1.564919, 29.208478], [1.395358, 1.557088, 37.344298], [1.400286, 1.549257, 45.480118], [4.172712, 1.377004, 28.720739], [4.17764, 1.369173, 36.856559], [4.182568, 1.361342, 44.992379], [1.57468, 4.351249, 29.194729], [1.579608, 4.343418, 37.330549], [1.584536, 4.335587, 45.466369], [4.356962, 4.163334, 28.70699], [4.36189, 4.155503, 36.84281], [4.366818, 4.147672, 44.97863], [5.37254, 5.656878, 22.84652], [5.377468, 5.649047, 30.98234], [5.382396, 5.641216, 39.11816], [5.387324, 5.633385, 47.25398], [3.207364, 2.810549, 30.916475], [3.212292, 2.802718, 39.052295], [3.21722, 2.794887, 47.188115], [5.741232, -0.001958, 24.889824], [5.74616, -0.009789, 33.025644], [5.751088, -0.01762, 41.161464], [2.871232, 2.868042, 24.889824], [2.87616, 2.860211, 33.025644], [2.881088, 2.85238, 41.161464], [2.87, 2.87, -0.0], [5.743696, -0.005873, 28.957734], [5.748624, -0.013704, 37.093554], [5.753552, -0.021535, 45.229374], [2.873696, 2.864127, 28.957734], [2.878624, 2.856296, 37.093554], [2.883552, 2.848465, 45.229374], [2.886959, 5.608883, 26.987645], [2.891887, 5.601052, 35.123465], [2.896815, 5.593221, 43.259285], [5.729674, 2.754232, 26.990874], [5.734602, 2.746401, 35.126694], [5.73953, 2.73857, 43.262514], [2.855504, 0.127201, 22.792004], [2.860432, 0.11937, 30.927824], [2.86536, 0.111539, 39.063644], [2.870288, 0.103708, 47.199464], [0.017718, 2.974021, 30.924595], [0.022646, 2.96619, 39.060415], [0.027574, 2.958359, 47.196235]]}, "structure_after_relaxing_A": {"symbols": ["O", "O", "O", "O", "O", "O", "O", "O", "O", "O", "O", "O", "O", "O", "O", "O", "O", "O", "O", "O", "O", "O", "O", "O", "O", "O", "O", "O", "O", "O", "O", "O", "O", "Hf", "Hf", "Hf", "Hf", "Hf", "Hf", "Hf", "Hf", "Hf", "Hf", "Hf", "Pb", "Pb", "Pb", "Pb", "Pb", "Pb", "Pb", "Pb", "Pb", "Pb", "Pb", "O", "O", "O", "O", "O", "O", "O", "O", "O", "O", "O", "O", "O", "O", "O", "O", "O", "O", "O", "O", "O", "O", "O", "O", "O", "O", "O", "O", "O", "O", "O", "O", "O", "O", "O", "O", "O", "O", "O", "Zr", "Zr", "Zr", "Zr", "Zr", "Zr", "Zr", "Zr", "Zr", "Zr", "Ti", "Ti", "Ti", "Sr", "Sr", "Sr", "Sr", "Sr", "Sr", "Sr", "Sr", "Sr", "Sr", "Sr", "Sr", "Sr"], "cell": [[5.74, 0.0, 0.0], [0.0, 5.74, 0.0], [0.016016, -0.025451, 49.297284]], "positions": [[1.251113, 1.593348, 48.962377], [1.202187, 1.666495, 8.070304], [1.208295, 1.661208, 16.36275], [4.072187, 1.203505, 8.552146], [4.075822, 1.205263, 16.855209], [1.649683, 4.480335, 48.964114], [1.667813, 4.536495, 8.070304], [1.659926, 4.526874, 16.379543], [4.537813, 4.073505, 8.552146], [4.542228, 4.070274, 16.865235], [0.26539, -0.102556, 2.078011], [0.33587, 0.04097, 10.389031], [0.332081, 0.070168, 18.68937], [2.601459, 2.750262, 2.071351], [2.53413, 2.91097, 10.389031], [2.532366, 2.824098, 18.69361], [1.245097, 1.620025, 4.409], [1.202187, 1.666495, 12.707758], [1.249241, 1.624768, 21.072272], [4.070196, 1.193796, 3.943004], [4.072187, 1.203505, 12.225917], [4.069985, 1.198409, 20.547567], [1.625905, 4.491337, 4.407562], [1.667813, 4.536495, 12.707758], [1.669154, 4.533947, 21.027968], [4.543972, 4.060823, 3.941985], [4.537813, 4.073505, 12.225917], [4.536879, 4.07738, 20.504113], [5.394168, 5.669289, 6.237269], [5.40413, 5.69903, 14.544644], [3.214603, 2.797404, 6.235222], [3.20587, 2.82903, 14.544644], [3.228662, 2.797392, 22.835522], [0.010835, 0.030352, -0.005814], [5.74, 0.0, 8.311225], [5.745287, 0.00203, 16.617248], [2.87, 2.87, 8.311225], [2.867835, 2.880339, 16.620249], [5.744024, 0.028513, 4.167224], [5.74, -0.0, 12.466837], [5.744924, -0.004917, 20.764682], [2.864602, 2.902649, 4.160064], [2.87, 2.87, 12.466837], [2.870777, 2.897281, 20.770573], [2.900319, 5.93007, 2.067737], [2.87049, 5.657469, 10.389031], [2.890519, 5.757397, 18.710486], [5.710483, 3.029291, 2.072405], [5.73951, 2.787469, 10.389031], [5.730586, 2.79718, 18.67625], [2.870454, 0.135758, 6.23314], [2.86951, 0.082531, 14.544644], [5.737418, 3.001052, 6.232635], [5.74049, 2.952531, 14.544644], [5.747582, 2.917418, 22.834049], [1.177847, 1.70707, 24.650753], [1.169759, 1.700499, 32.752474], [1.175064, 1.694198, 40.887227], [4.049839, 1.18357, 25.172247], [4.035611, 1.152858, 33.27849], [4.040229, 1.147772, 41.412184], [4.036728, 1.147202, 0.158139], [1.73448, 4.603219, 24.688518], [1.716708, 4.567565, 32.772798], [1.721279, 4.561546, 40.907313], [4.553859, 4.066588, 25.243282], [4.582561, 4.019924, 33.298815], [4.586939, 4.013923, 41.432321], [4.597877, 4.013057, 0.164103], [0.370325, 0.099872, 26.93692], [0.374852, 0.071375, 35.068948], [0.378275, 0.068134, 43.204268], [2.531296, 2.904571, 27.022215], [2.544956, 2.909873, 35.134813], [2.549499, 2.907655, 43.264389], [1.392827, 1.562055, 29.225854], [1.395358, 1.557088, 37.344298], [1.398246, 1.558241, 45.469108], [4.175103, 1.37982, 28.736683], [4.17764, 1.369173, 36.856559], [4.177552, 1.363039, 44.982487], [1.57327, 4.349375, 29.201976], [1.579608, 4.343418, 37.330549], [1.584689, 4.34208, 45.456931], [4.355068, 4.163816, 28.714506], [4.36189, 4.155503, 36.84281], [4.367934, 4.152505, 44.972201], [5.376749, 5.716433, 22.81691], [5.376479, 5.646013, 30.985461], [5.382396, 5.641216, 39.11816], [5.391799, 5.645184, 47.258978], [3.209289, 2.814196, 30.923793], [3.212292, 2.802718, 39.052295], [3.222371, 2.799344, 47.167593], [5.733785, -0.015123, 24.883131], [5.74616, -0.009789, 33.025644], [5.750627, -0.015701, 41.162342], [2.876504, 2.881323, 24.939639], [2.87616, 2.860211, 33.025644], [2.88164, 2.854582, 41.15429], [2.866633, 2.909192, -0.05708], [5.746171, -0.008546, 28.959348], [5.748624, -0.013704, 37.093554], [5.749785, -0.015736, 45.232132], [2.875099, 2.862959, 28.975832], [2.878624, 2.856296, 37.093554], [2.880468, 2.854006, 45.208681], [2.887171, 5.619285, 27.001828], [2.891887, 5.601052, 35.123465], [2.894039, 5.596804, 43.254734], [5.729864, 2.740799, 27.01473], [5.734602, 2.746401, 35.126694], [5.738907, 2.741105, 43.259702], [2.844886, 0.165095, 22.832049], [2.862401, 0.117457, 30.932438], [2.86536, 0.111539, 39.063644], [2.867322, 0.120672, 47.185828], [0.017275, 2.973985, 30.930185], [0.022646, 2.96619, 39.060415], [0.035167, 2.97264, 47.192326]]}}, "run_times": ["r²SCAN relaxation of a strained layer in the DFT code, 4 runs (20 atoms): 43 to 100 s each on 16 vCPUs (AMD EPYC, Intel Xeon).", "r²SCAN bands and permittivity of a strained layer in the DFT code, 2 runs (20 atoms): 99 to 155 s each on 16 vCPUs (AMD EPYC, Intel Xeon).", "r²SCAN, HSE06, dielectric-dependent hybrid and spin–orbit levels of a strained layer in the DFT code, 2 runs (20 atoms): 163 to 272 s each on 16 vCPUs (AMD EPYC).", "r²SCAN relaxation of the superlattice (120 atoms): 422 s on 16 vCPUs (Intel Xeon)."]}